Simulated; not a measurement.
{"formula": "CaLa2Au3", "space_group": "Cmmm", "property": "orbital make-up of the electronic states", "method": {"name": "r²SCAN, with Löwdin's projections of the states", "program": "our DFT code", "known_error": "In our tests on 61 crystals, our DFT code and VASP agreed within 0.05 eV on a centre and 1 point on a share nine times in ten, but another choice of orbitals often changes a share by 10 to 60% of itself, and typically moves a centre by 0.1 eV, or by 0.3 for an early metal's d and 0.7 for a metal's p."}, "notes": ["Our DFT code projects the states on free atoms' orbitals, made orthogonal by Löwdin's method, and our own script averages over energy, so counts and shares are approximate.", "A shell's centre is the mean energy of the middle 80% of its filled states, over all its element's atoms, and its marks are the means around their 10% and 90% points. Its count includes its share of the bonds, so a formally empty shell has one too.", "Energies are from the Fermi level, and states are counted down to −12 eV, or −17 for La 5d. A shell may have gaps between its marks, so its centre is a mean and needn't be a level. Weight in a distant band can pull a mark far out, and the centre too.", "Densities of states are of both spins, and are converged to about 5%, except beside narrow peaks and in dips. Those at the Fermi level are averaged over about 0.1 eV, so beside a steep edge they take in its tail.", "The rest of the states lies in shells that aren't named, such as most elements' outer s, or in no orbital, as between the atoms. Most metals' empty p shells aren't projected on, so their neighbours' counts and shares take in part of that weight.", "The empty d shell of Ca is projected on for the shares, and not for the counts.", "The d shells of Ca and La are wide enough to take in part of the neighbours' states, so their weight in the filled states and at the Fermi level can be too high.", "The f shell of La is empty in the free atom, so its count is mixed in from other states, and its weight in the filled states and at the Fermi level depends much on the projection.", "These states are calculated without spin–orbit coupling, which would split Au 5d."], "structure": {"cell": {"a": 5.26, "b": 15.951, "c": 3.705}, "sites": [["Ca", "2a", 0, 0, 0], ["La", "4i", 0, 0.3389, 0], ["Au", "2c", 0.5, 0, 0.5], ["Au", "4j", 0, 0.1732, 0.5]], "relaxed_in": "r²SCAN", "starting_structure": "a calculated one from the Alexandria database"}, "values": {"filled_shells": {"La 5d": {"electrons_per_atom": 2.4, "centre_eV": -2.49, "lower_mark_eV": -5.4, "upper_mark_eV": -0.2}, "La 4f": {"electrons_per_atom": 0.2, "centre_eV": -2.27, "lower_mark_eV": -5.1, "upper_mark_eV": -0.1}, "Au 5d": {"electrons_per_atom": 9.6, "centre_eV": -4.85, "lower_mark_eV": -5.4, "upper_mark_eV": -4.1}}, "states_at_the_fermi_level_per_eV_per_atom": 0.73, "mean_states_per_eV_per_atom_in_ranges_from_the_fermi_level": {"−1.5 to 0 eV": 0.51, "−0.3 to 0 eV": 0.69, "0 to 0.3 eV": 0.71, "0 to 1.5 eV": 0.96}, "shares_at_the_fermi_level_percent": {"La 5d": 45, "Ca 3d": 11, "La 4f": 6, "Au 5d": 6, "the rest": 31}, "states_at_the_fermi_level_per_eV_per_atom_of_its_element": {"Ca 3d": 0.47, "La 5d": 0.99, "La 4f": 0.14, "Au 5d": 0.091}}, "ground_state": {"method": "r²SCAN", "program": "our DFT code", "energy_above_hull_meV_per_atom": 47, "magnetic_order": "none"}, "notes_on_the_results": {"notes": ["Within 1.5 eV of the Fermi level the density of states, per eV and atom and averaged over about 0.1 eV, is highest (1.86) at the upper end of that range. Within 1.5 eV of the Fermi level it is lowest (0.18) at the lower end of that range."]}, "run_times": {"this_property": ["Our DFT code, r²SCAN single point with density of states, 2 runs (6 atoms, 490 k-points, 3,042-point k-mesh for the density of states): 24 to 27 s each on 16 vCPUs (AMD EPYC).", "Of these, the runs added for the analysis of the shells (methods run: r²SCAN) used 6.4 vCPU-minutes.", "Of these, the runs added for the analysis of the Fermi level (methods run: r²SCAN) used 7.2 vCPU-minutes.", "A calculation may also rest on runs that weren't added for it."]}}